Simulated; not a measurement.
{"formula": "Ti6TaNb2", "space_group": "Ibam", "property": "plasma frequency and Fermi velocity", "method": {"name": "r²SCAN", "program": "The DFT code and BoltzTraP2 26.3.1", "known_error": "In our tests on 28 metals, its plasma frequencies missed the measured ones by 13% in the median and were mostly too high, most of all in the magnets Fe and FeSn, at 1.7 and 2.6 times the measured."}, "notes": ["BoltzTraP2 interpolated the bands from 2155 irreducible k-points. The sums over the Fermi surface are at 300 K, without spin–orbit coupling. The plasma frequency is Drude's, unscreened. All electrons are taken to have one mean free path λ, which isn't calculated. Correlations that make electrons heavier are left out."], "structure": {"cell": {"a": 5.034, "b": 7.455, "c": 16.982}, "sites": [["Ti", "8h", 0, 0, 0.0855], ["Ti", "16k", 0.0821, 0.3232, 0.1673], ["Ta", "4a", 0, 0, 0.25], ["Nb", "8j", 0.0963, 0.6709, 0]], "relaxed_in": "r²SCAN", "starting_structure": "a calculated one from the Alexandria database"}, "values": {"plasma_frequency_eV": 2.12, "rms_fermi_velocity_1e5_m_per_s": 1.73, "resistivity_times_mean_free_path_1e-16_ohm_m2": 21.0, "lowest_plasma_frequency_eV": 2.04, "highest_plasma_frequency_eV": 2.25, "resistivity_times_mean_free_path_along_best_axis_1e-16_ohm_m2": 19.4, "resistivity_times_mean_free_path_along_worst_axis_1e-16_ohm_m2": 22.3}, "ground_state": {"method": "r²SCAN", "program": "dft", "energy_above_hull_meV_per_atom": 67, "magnetic_order": "none"}, "notes_on_the_results": {"notes": ["The plasma frequency is 2.25 eV along c, 2.06 along a and 2.04 along b, with a root mean square of 2.12. On their own k-mesh, these sums have 1.01 states per eV and atom at the Fermi level.", "The resistivity times λ is 19.4 × 10⁻¹⁶ Ω m² along c, 21.5 along a and 22.3 along b, with a harmonic mean of 21.0."]}, "run_times": {"this_property": ["r²SCAN single point with band energies, 11 runs (18 atoms, 160 k-points): from 16 s (bands at 48 k-points) to 98 s (bands at 718 k-points) on 16 vCPUs (Intel Xeon), summing to 12 min.", "BoltzTraP2, band interpolation and Boltzmann transport, 5 runs (18 atoms, 13 bands): from 3 s (48 irreducible k-points) to 33 s (2,155 irreducible k-points) on 4 vCPUs (AMD EPYC), summing to 50 s.", "Together these used 3.2 vCPU-hours."]}}